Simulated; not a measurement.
{"formula": "Y6Co2Te", "space_group": "Immm", "property": "magnetic ground state among collinear orders", "method": {"name": "r²SCAN", "program": "dft", "known_error": "On metals of V to Ni other than oxides and halides in our tests, it told rightly whether a magnet has a net moment or is an antiferromagnet in 82 of 96, made strong magnets' net moments 14% too large on average, and gave moments to 13 of 22 that have no magnetic order. Its competing phases and elements may have used any of our builds. Put on one zero, their energies agreed within 0.13 meV per atom in nine of ten, but about one magnetic run in fifty ended in another state."}, "notes": ["The moments are spins alone, and a site's is that within a sphere whose radius is about 0.4 of its atom's shortest bond.", "A label such as Y1 counts that element's sites, in the structure's order.", "The values with spin–orbit coupling rest on a further run, with no atom moved and the spins started along c. All the others leave it out.", "The polarisation is averaged over about 0.1 eV, and is negative since it favours the spin of the negative moments.", "Moments that are too large can reverse the polarisation's sign, as they do in iron.", "r²SCAN can give a metal moments that are too large, or that the real one lacks, and can choose the wrong order."], "caution": "Some of these results are doubtful; see the notes after them.", "structure": {"cell": {"a": 9.448, "b": 9.712, "c": 10.186}, "sites": [["Y", "8l", 0, 0.2975, 0.2326], ["Y", "8m", 0.1783, 0, 0.1732], ["Y", "8n", 0.2855, 0.3192, 0], ["Co", "4g", 0, 0.1619, 0], ["Co", "4i", 0, 0, 0.391], ["Te", "2b", 0, 0.5, 0.5], ["Te", "2d", 0.5, 0, 0.5]], "relaxed_in": "r²SCAN", "starting_structure": "a calculated one from the Alexandria database"}, "values": {"magnetic_order": "ferrimagnetic", "kind_of_order_is_decided_in_this_method": true, "net_moment_μB_per_formula_unit": 0.0, "site_moments_μB": {"Y1": -0.05, "Y3": 0.03, "Co1": 1.23, "Co2": -1.09, "Te2": 0.05}, "spin_polarisation_at_fermi_level_percent": -9, "with_spin_orbit": {"sizes_of_spin_moments_μB": {"Co": {"from": 1.08, "to": 1.22}}, "net_spin_moment_μB_per_formula_unit": 0.11}, "without_it_on_the_same_k_points": {"sizes_of_spin_moments_μB": {"Co": {"from": 1.08, "to": 1.22}}, "net_spin_moment_μB_per_formula_unit": 0.11}, "list_of_orders": [{"order": "the ground state's order (spins opposed in none of the Co2–Co2 pairs at 2.21 Å, all of the Co1–Co2 pairs at 4.29 Å, all at 5.85 Å and none of the Co1–Co1 pairs at 6.57 Å)", "energy_meV_per_magnetic_atom": -25}, {"order": "spins opposed in none of the Co2–Co2 pairs at 2.21 Å, all of the Co1–Co2 pairs at 4.29 Å, half at 5.85 Å and all of the Co1–Co1 pairs at 6.57 Å", "energy_meV_per_magnetic_atom": -14.2}, {"order": "spins opposed in none of the Co2–Co2 pairs at 2.21 Å, all of the Co1–Co2 pairs at 4.29 Å, none at 5.85 Å and none of the Co1–Co1 pairs at 6.57 Å", "energy_meV_per_magnetic_atom": -5.7}, {"order": "parallel spins on Co1 and Co2", "energy_meV_per_magnetic_atom": 0}]}, "ground_state": {"method": "r²SCAN", "program": "dft", "energy_above_hull_meV_per_atom": 98}, "notes_on_the_results": {"notes": ["By their coarse meshes of k-points, the list's energies can be several meV off.", "Spins are parallel out to 3.14 Å, and opposed in all of the Co1–Co2 pairs at 4.28 Å and in all at 5.86 Å. The pairs that Te bridges at over 140° are Co–Te–Co at 6.57 Å (180°), all parallel.", "This is the lowest state found from 19 collinear starts. The list's distances and energies, per Co, are from rougher runs with fewer k-points, on the structure relaxed from parallel spins. With the two compared states relaxed and with the full k-points, this state lies 24 meV per Co below the state whose large Co spins are parallel. The list leaves out further states, from −2.6 up."]}}